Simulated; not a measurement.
{"formula": "Cs2CdFe(CN)6", "space_group": "Fm-3m", "property": "Mössbauer parameters", "of": {"nucleus": "57Fe"}, "method": {"name": "r²SCAN", "program": "dft", "known_error": "In our tests its isomer shifts missed 37 measured ones by 0.07 mm/s on average, and its splittings were typically a quarter off, but far more in FeSi, FeP and FeSe and where d orbitals are nearly degenerate."}, "notes": ["The parameters are for atoms at rest. Velocities are for the γ ray of 14.41 keV.", "The isomer shift is against α-iron, at room temperature, from the density at the nucleus by a straight line that is fitted to the measured shifts of 37 sites.", "The remaining notes are on the crystal's structure and ground state.", "The gap in r²SCAN is typically 20 to 30% too narrow, by our tests."], "values": {"sites": {"Fe": {"isomer_shift_mm_per_s": -0.19, "quadrupole_splitting_mm_per_s": 0}}}, "structure": {"cell": {"a": 10.711}, "sites": [["Cs", "8c", 0.25, 0.25, 0.25], ["Cd", "4a", 0, 0, 0], ["Fe", "4b", 0.5, 0.5, 0.5], ["C", "24e", 0.325, 0, 0], ["N", "24e", 0.216, 0, 0]], "relaxed_in": "r²SCAN", "starting_structure": "a calculated one from the Materials Project"}, "ground_state": {"method": "r²SCAN", "program": "dft", "energy_above_hull_meV_per_atom": 12, "magnetic_order": "none"}, "notes_on_the_results": {"notes": ["By Löwdin's projections, Fe's d orbitals hold 6.83 electrons. These counts move charge from anions to cations, so they compare only between sites with like neighbours, and to about 0.03 electron."]}, "run_times": {"this_property": ["r²SCAN single point with electric field gradients (16 atoms, 5×5×5 k-mesh): 8 s on 4 vCPUs (AMD EPYC).", "r²SCAN single point (16 atoms, 5×5×5 k-mesh): 11 s on 4 vCPUs (AMD EPYC).", "Together these used 76 vCPU-seconds."]}}